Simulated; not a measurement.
{"formula": "Ho2Sn2O7", "space_group": "Fd-3m", "property": "effective masses", "method": {"name": "r²SCAN without spin–orbit coupling or phonons, as the bare bands' conductivity masses, averaged over each edge's carriers at 300 K", "program": "Our DFT code and BoltzTraP2 26.3.1", "known_error": "We have no test with 4f electrons in the core, and in our tests against HSE06 with spin–orbit coupling, r²SCAN's mean masses were 8% off for the electrons of 12 semiconductors and 13% off for the holes of nine, which were mostly too light."}, "notes": ["The distance to the next band is the least at one k-point, among the states within 0.1 eV of the edge.", "Spin–orbit coupling on its heavy atoms can change the masses markedly.", "Real 4f levels, which are left out, can lie within the gap, and then take the place of a band edge.", "The remaining notes are on the crystal's structure and ground state.", "Ho is calculated as trivalent, with its 4f electrons held in the core, so their moment and levels are left out. Its PAW file is pslibrary's, regenerated with an added f projector that was set by agreement with VASP.", "The gap in r²SCAN is usually too narrow, but the 4f levels that are left out, above all Pr's and Tb's, can really lie inside a wide gap, and make the real one narrower still.", "The ground state's values with spin–orbit coupling are our DFT code's without it, plus the changes that VASP finds in r²SCAN, since our DFT code can't add it with our PAW files that hold 4f electrons in the core."], "structure": {"origin_choice": 2, "cell": {"a": 10.355}, "sites": [["Ho", "16c", 0, 0, 0], ["Sn", "16d", 0.5, 0.5, 0.5], ["O", "8a", 0.125, 0.125, 0.125], ["O", "48f", 0.4112, 0.125, 0.125]], "relaxed_in": "r²SCAN", "starting_structure": "a calculated one from the Materials Project"}, "values": {"electron_mass_mₑ": 0.36, "electron_density_of_states_mass_mₑ": 0.35, "effective_density_of_conduction_states_at_300_K_per_cm3": 5.2e+18, "conduction_bottom_at": "Γ", "distance_to_the_next_conduction_band_eV": 1.73, "hole_mass_mₑ": 1.8, "hole_density_of_states_mass_mₑ": 4.5, "effective_density_of_valence_states_at_300_K_per_cm3": 2.4e+20, "valence_top_at": "Γ", "distance_to_the_next_valence_band_eV": 0.0}, "ground_state": {"method": "r²SCAN", "program": "our DFT code", "energy_above_hull_meV_per_atom": 0, "magnetic_order_without_4f_moments": "none"}, "notes_on_the_results": {"notes": ["Three bands meet at the valence top."]}, "run_times": {"this_property": ["Our DFT code, r²SCAN single point with band energies (22 atoms, 4×4×4 k-mesh, bands at 16 k-points): 12 s on 4 vCPUs (AMD EPYC).", "Our DFT code, r²SCAN single point with band energies, 5 runs (22 atoms, 4×4×4 k-mesh): from 9 s (bands at 40 k-points) to 23 s (bands at 320 k-points) on 16 vCPUs (AMD EPYC), summing to 82 s.", "BoltzTraP2, band interpolation and Boltzmann transport (22 atoms, 7 bands, 208 irreducible k-points): 11 s on 4 vCPUs (Intel Xeon).", "Together these used 23 vCPU-minutes."]}}